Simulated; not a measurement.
{"what": "the Si 2p and O 1s XPS lines at a defect", "defect": "a vacancy of O", "place": "0.7 Å into the amorphous SiO₂ from interface 2, strained Si₀.₇₅Ge₀.₂₅(001) under SiO₂", "stack": "SiO₂ on strained Si₀.₇₅Ge₀.₂₅(001)", "series": ["XPS lines: the O vacancy in a stack of SiO₂ on strained Si₀.₇₅Ge₀.₂₅(001), by its depth at interface 2, strained Si₀.₇₅Ge₀.₂₅(001) under SiO₂"], "model": "The clean cell has 208 atoms and is 10.9 × 10.9 Å in the plane. It repeats 18 Å of Si₀.₇₅Ge₀.₂₅ and 12 Å of amorphous SiO₂, with no vacuum. In the plane the Si₀.₇₅Ge₀.₂₅ has r²SCAN's lattice constant of Si (a = 5.444 Å). The alloy is ordered, but its atoms that bond to the film's anions are all Si, and so are those that bear H. Its band edges are those of a 16-atom cell of another order, which in r²SCAN lay within 0.06 eV (about 10% of the gap) of the mean of six random 64-atom ones. The film is one small, fully bonded network of about 2.2 g/cm³, which stands in for the glass. The channel's atoms with one, two and three bonds to O number 2, 5 and 2 at interface 1, and 2, 5 and 0 at interface 2. The cell has the bonds of a model of SiO₂ on Si(001). That is one of 48 networks that were annealed by switching bonds under a model of springs, with six H atoms on chosen sorts of site. The learned potential PET-MAD relaxed the lowest, and r²SCAN chose among eight for a low energy, a clean gap, a small field in the channel and a usual density. The cell was aged until 47 anneals and pushes with PET-MAD proposed nothing that r²SCAN put 0.01 eV lower. r²SCAN then relaxed its atoms and its period. A real interface has many local structures, and this is only one. The disorder of so small a cell leaves a built-in field of about 0.5 V/nm in the film, in HSE06, which shifts its levels with depth. The alloy's order has two planes of pure Si and two of half Ge in turn, which a trend with depth will follow. The three planes beside interface 2 have no Ge.", "method": "XPS binding energies by ΔSCF in VASP 6.6.1, with plane waves to 420 eV and PAW potentials, in the screened hybrid HSE06, the meta-GGA r²SCAN and the GGA PBEsol, each self-consistent. A binding energy is the total energy with one core electron taken from one atom, less the ground state's, with the atoms held. The valence electrons relax about the hole. The hole is spherical and has no spin, and the other core electrons are frozen, so there are no multiplets, spin–orbit splittings, satellites or widths. The structures were relaxed beforehand in our DFT code's HSE06. The runs have the one k-point (¼, ¼, ¼). The electron leaves the cell, and the hole's periodic images are removed by this study's own solution of Komsa and Pasquarello's model, with the layers' calculated optical permittivities. That leaves a lone hole at its nearest interface, with the thick layer on each side going on for ever, and with any layer of under 8.5 Å between them as it is. No layer has free carriers. The defect has the lowest form that a search found near its site, from starts that were built by rule or proposed by learned potentials. It's named as it was built, and its bonds show what it became. Only a few of the added and near atoms have a hole. Most near ones were picked for a bond to an added atom or for the largest change of their potential in our DFT code, so they aren't typical. Each charge has the spin that a search for lower electronic states found in our DFT code, and keeps it with the hole. Of the charges that stayed at the defect, those given are up to three that HSE06 has lowest as the Fermi level crosses the gap of Si₀.₇₅Ge₀.₂₅, with the one at its top, and the neutral one of a bare O vacancy. None under −4 was tried, and those over +4 only for some impurities and added protons. The defect's own images are removed by that model too, with static permittivities, and its cell is lined up with the clean stack at the far atoms. The PAW files are Ge_d_GW, H, O and Si_GW. VASP's warning from BRMIX comes once, as a charged cell's run starts from neutral atoms' densities, and is harmless there. Where mixing didn't settle, a run went on by direct minimisation, and any error from FEXCP is that first try's.", "known_errors": "Against measurements, this study's HSE06 values (r²SCAN's at metals) were off on average by 0.32 eV (28.4%) in 55 shifts of atoms at interfaces or defects (with the right sign in 50 of the 51 of 0.3 eV or more), 0.33 eV (12.1%) in 16 shifts between layers (with the right sign in 16 of the 16 of 0.3 eV or more) and 0.42 eV (42% of a typical shift of 1 eV) in 38 lines counted from another element's or from a metal's Fermi level. Our marks are 25% with nine right signs in ten for each of the first two groups, and 0.5 eV for the third. By those, the first misses. Without GeO₂'s values, whose miss led us to change Ge's PAW file, the first group was 0.29 eV (26.6%) off, and the first misses. 49 more measured values have no calculated one. A measured peak's assignment to a bonding is itself often inferred, and some were measured on another shell, as Ga's and Ge's 3d. Of the shifts in the first two groups, Si's 36 were 0.20 eV (10.8%) off; O's 12 were 0.50 eV (32.1%) off. As a test of the frozen core, HSE06's shifts between gas molecules were set against all-electron ΔSCF in PySCF: Si 2p was, on average over 5 shifts, 0.26 eV (12%) too large; O 1s was, on average over 15 shifts, 0.02 eV (1%) off. In r²SCAN, a cell of twice the area moved six shifts in three clean stacks by up to 0.04 eV (4% of a shift of 1 eV), and a 4 × 4 mesh of k-points by up to 0.01. A shift between two layers includes this model's interface dipole. Its error can only be judged from the band offsets, which have the functional's own error too. Over this study's defects the size checks average 0.02, 0.03 and 0.07 eV at charges 0, ±1 and ±2 (about 9, 3 and 6% of the initial-state changes), though far-reaching forms have none. At ±3 and ±4, where few have one, the correction for the defect's images averages 0.4 eV (25%). No higher charge has one, so those are the least sure. ", "conventions": "A shift is positive where the binding energy is higher, and counts from a layer's mean line in the clean stack: Si 2p from that of the Si₀.₇₅Ge₀.₂₅ and O 1s from that of the amorphous SiO₂. A mean line is that of the layer's regular inner atoms, with their mean initial state and the mean screening of up to three of them. A shift's initial-state part is that of the core's Kohn–Sham level in the ground state, and its final-state part is the rest, which comes from how the hole is screened. Each binding energy is calculated as a difference from the same line in a gas, and put on an absolute scale by the measured Si 2p at 107.3 eV in SiH₄ (as given in Ozaki, arXiv:1607.05544, 2016) and O 1s at 539.9 eV in H₂O (as given in Huang, J. Chem. Theory Comput., 20, 7990, 2024). A shift uses no measured value. The valence edge of Si₀.₇₅Ge₀.₂₅ is its bulk's, at the layer's middle in the clean stack, in each functional's own bands, and a crystal's includes spin–orbit coupling. Its distance from this cell's last filled level is our DFT code's, with r²SCAN's for PBEsol. A measurement from the Fermi level is higher by that level's height over the edge. An IAO charge is an atom's charge in our DFT code's intrinsic atomic orbitals, in HSE06, without the hole. Atoms keep their numbers in the clean stack. A depth counts from the plane that divides two layers, which an interface's own atoms can lie on either side of. Both interfaces are strained Si₀.₇₅Ge₀.₂₅(001) under SiO₂. Added atoms follow the last. A change is an atom's binding energy with the defect, less its own in the clean stack. Places in Å count from the defect's centre, with z across the layers. A size check is what a cell of twice the area, relaxed again, would add to a line's initial-state part, going by the potential at that atom in our DFT code's HSE06. The values don't include it.", "mean_lines_of_the_clean_stack": [{"line": "Si 2p", "layer": "Si₀.₇₅Ge₀.₂₅", "inner_atoms": 56, "of_which_a_hole_counts_in_the_mean": 1, "shift_eV": "the zero", "Si 2p binding energy from the valence edge of Si₀.₇₅Ge₀.₂₅, eV": {"HSE06": 99.41, "r²SCAN": 99.53, "PBEsol": 99.84}, "standard_deviation_of_their_initial_state_shifts_in_PBEsol_eV": 0.09, "slope_of_the_layer's_initial_state_shifts_along_z_in_PBEsol_eV_per_nm": -0.04, "part of the line that is screening by the other layers, in the continuum model, eV": 0.02}, {"line": "Si 2p", "layer": "amorphous SiO₂", "inner_atoms": 17, "of_which_a_hole_counts_in_the_mean": 3, "shift_eV": {"HSE06": 4.19, "r²SCAN": 4.3, "PBEsol": 3.9}, "Si 2p binding energy from the valence edge of Si₀.₇₅Ge₀.₂₅, eV": {"HSE06": 103.6, "r²SCAN": 103.83, "PBEsol": 103.75}, "standard_deviation_of_their_initial_state_shifts_in_PBEsol_eV": 0.22, "slope_of_the_layer's_initial_state_shifts_along_z_in_PBEsol_eV_per_nm": 0.67, "part of the line that is screening by the other layers, in the continuum model, eV": -0.24}, {"line": "O 1s", "layer": "amorphous SiO₂", "inner_atoms": 28, "of_which_a_hole_counts_in_the_mean": 3, "shift_eV": "the zero", "O 1s binding energy from the valence edge of Si₀.₇₅Ge₀.₂₅, eV": {"HSE06": 532.59, "r²SCAN": 532.88, "PBEsol": 533.03}, "standard_deviation_of_their_initial_state_shifts_in_PBEsol_eV": 0.15, "slope_of_the_layer's_initial_state_shifts_along_z_in_PBEsol_eV_per_nm": 0.67, "part of the line that is screening by the other layers, in the continuum model, eV": -0.24}], "the_same_atoms_in_the_clean_stack": [{"atom": "Si3", "place": "0.6 Å into the Si₀.₇₅Ge₀.₂₅ from interface 2", "bonds_angstrom": {"O160": 1.649, "O205": 1.651, "Si11": 2.351, "Si12": 2.391}, "iao_charge": 1.08, "Si 2p shift, eV": {"HSE06": 2.05, "r²SCAN": 2.08, "PBEsol": 1.84}, "parts_of_PBEsol's_shift_eV": {"initial_state": 1.17, "final_state": 0.67}}, {"atom": "Si139", "place": "1.4 Å into the amorphous SiO₂ from interface 2", "bonds_angstrom": {"O156": 1.608, "O207": 1.611, "O160": 1.615, "O146": 1.624}, "iao_charge": 1.83, "Si 2p shift, eV": {"HSE06": 3.87, "r²SCAN": 3.98, "PBEsol": 3.56}, "parts_of_PBEsol's_shift_eV": {"initial_state": 1.61, "final_state": 1.95}}, {"atom": "O151", "place": "3.0 Å into the amorphous SiO₂ from interface 2", "bonds_angstrom": {"Si130": 1.619, "Si112": 1.637}, "bond_angles_degrees": [133], "iao_charge": -0.92, "O 1s shift, eV": {"HSE06": -0.2, "r²SCAN": -0.2, "PBEsol": -0.19}, "parts_of_PBEsol's_shift_eV": {"initial_state": -0.03, "final_state": -0.16}}], "with_the_defect": [{"charge": "0", "net_spin_moment_mu_B": 0, "Fermi levels at which our DFT code's HSE06 has it lowest of the charges that stayed at the defect, in eV over the valence edge of Si₀.₇₅Ge₀.₂₅ where that layer comes nearest, in a gap of 0.91 eV": [0.0, 0.91], "place": "0.7 Å into the amorphous SiO₂ from interface 2", "new_bonds_angstrom": {"Si3–Si139": 2.59}, "atoms_with_a_hole": [{"atom": "Si3", "which": "1.4 Å from the defect's centre", "place": "0.4 Å into the Si₀.₇₅Ge₀.₂₅ from interface 2", "bonds_angstrom": {"O205": 1.684, "Si11": 2.384, "Si12": 2.413, "Si139": 2.586}, "iao_charge": 0.52, "Si 2p shift, eV": {"HSE06": 1.61, "r²SCAN": 1.59, "PBEsol": 1.43}, "parts_of_PBEsol's_shift_eV": {"initial_state": 1.11, "final_state": 0.32}, "change_eV": {"HSE06": -0.43, "r²SCAN": -0.49, "PBEsol": -0.41}, "parts_of_PBEsol's_change_eV": {"initial_state": -0.07, "final_state": -0.34}, "size_check_eV": 0.01}, {"atom": "Si139", "which": "1.3 Å from the defect's centre", "place": "1.2 Å into the amorphous SiO₂ from interface 2", "bonds_angstrom": {"O156": 1.625, "O207": 1.632, "O146": 1.653, "Si3": 2.586}, "iao_charge": 1.4, "Si 2p shift, eV": {"HSE06": 2.93, "r²SCAN": 2.98, "PBEsol": 2.64}, "parts_of_PBEsol's_shift_eV": {"initial_state": 1.63, "final_state": 1.01}, "change_eV": {"HSE06": -0.94, "r²SCAN": -1.0, "PBEsol": -0.92}, "parts_of_PBEsol's_change_eV": {"initial_state": 0.01, "final_state": -0.93}, "size_check_eV": 0.01}, {"atom": "O151", "which": "3.4 Å from the defect's centre", "place": "3.0 Å into the amorphous SiO₂ from interface 2", "bonds_angstrom": {"Si130": 1.624, "Si112": 1.64}, "bond_angles_degrees": [133], "iao_charge": -0.92, "O 1s shift, eV": {"HSE06": -0.19, "r²SCAN": -0.19, "PBEsol": -0.19}, "parts_of_PBEsol's_shift_eV": {"initial_state": 0.03, "final_state": -0.22}, "change_eV": {"HSE06": 0.02, "r²SCAN": 0.01, "PBEsol": 0.0}, "parts_of_PBEsol's_change_eV": {"initial_state": 0.06, "final_state": -0.06}, "size_check_eV": 0.02}], "near_atoms_angstrom": {"Si139": [-0.65, -1.05, -0.51], "Si3": [0.7, 0.4, 1.15], "O207": [0.38, -1.82, -1.52], "O146": [-1.96, -0.61, -1.41], "O205": [1.88, 1.55, 0.78], "O156": [-1.27, -2.18, 0.48], "Si11": [-0.79, 1.56, 2.6], "O151": [1.88, 1.67, -2.25], "Si12": [1.92, -1.17, 2.53], "O199": [-0.31, 3.2, -1.76], "O185": [-2.37, 3.03, -0.12], "Si8": [-2.62, 2.55, 1.45], "Si6": [-2.3, -2.78, 1.6], "Si142": [0.69, -3.01, -2.58], "Si112": [0.79, 2.74, -2.86], "Si116": [-3.17, -1.43, -2.17], "Si4": [3.0, 2.67, 1.28]}, "PBEsol's initial-state changes of the near atoms' lines, with no hole, eV": {"Si139 2p": 0.01, "Si3 2p": -0.07, "O207 1s": 0.07, "O146 1s": -0.01, "O205 1s": 0.06, "O156 1s": 0.03, "Si11 2p": 0.15, "O151 1s": 0.06, "Si12 2p": 0.11, "O199 1s": 0.05, "O185 1s": 0.02, "Si8 2p": -0.01, "Si6 2p": 0.0, "Si142 2p": 0.01, "Si112 2p": 0.04, "Si116 2p": 0.04, "Si4 2p": 0.1}}], "agreement_of_the_functionals_on_the_changes": {"margin": 0.1, "all methods": {"on_each_atom's_sign": {"agree": 2, "disagree": 0, "too_close_to_tell": 1}, "on_each_pair's_order": {"agree": 3, "disagree": 0}}, "r²SCAN against HSE06": {"on_each_atom's_sign": {"agree": 2, "disagree": 0, "too_close_to_tell": 1}, "on_each_pair's_order": {"agree": 3, "disagree": 0}, "mean_difference": -0.0433, "mean_absolute_difference_as_percent_of_the_mean_size": 9.4, "mean_absolute_difference_in_changes_between_atoms_as_percent_of_their_mean_size": 5.2}, "PBEsol against HSE06": {"on_each_atom's_sign": {"agree": 2, "disagree": 0, "too_close_to_tell": 1}, "on_each_pair's_order": {"agree": 3, "disagree": 0}, "mean_difference": 0.00667, "mean_absolute_difference_as_percent_of_the_mean_size": 4.3, "mean_absolute_difference_in_changes_between_atoms_as_percent_of_their_mean_size": 4.2}}, "median minutes for one hole on 32 CPUs, with each functional starting from the last one's orbitals": {"PBEsol": 3.5, "r²SCAN": 4.5, "HSE06": 20.0}, "run_times": ["single points of the ground state in VASP, in PBEsol, then r²SCAN, then HSE06, 2 runs (207 to 208 atoms): 2,134 to 2,430 s each on 32 vCPUs (AMD EPYC, Intel Xeon).", "single points with a core hole in VASP, in PBEsol, then r²SCAN, then HSE06, 13 runs (207 to 208 atoms): 1,120 to 2,847 s each on 32 vCPUs (AMD EPYC, Intel Xeon)."]}